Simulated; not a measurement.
{"formula": "Ca3AsCl3", "space_group": "Pm-3m", "property": "point defect", "of": {"defect": "As vacancy"}, "method": {"name": "HSE06 supercell at one k-point, with the atoms held where r²SCAN+rVV10 left them after a search in PBEsol, and corrected for its size", "program": "VASP 6.6.1, with our DFT code for the band gap and the permittivities, and pydefect 0.10.1 for the correction", "known_error": "Seven anion vacancies' levels were 0.5 eV from measured ones on average."}, "notes": ["The remaining notes are on the crystal's structure and ground state.", "The gap in r²SCAN+rVV10 is typically 20 to 30% too narrow, by our tests."], "caution": "Some of these results are doubtful; see the notes after them.", "structure": {"cell": {"a": 5.716}, "sites": [["Ca", "3c", 0, 0.5, 0.5], ["As", "1b", 0.5, 0.5, 0.5], ["Cl", "3d", 0.5, 0, 0]], "relaxed_in": "r²SCAN+rVV10", "starting_structure": "a calculated one from the Materials Project"}, "values": {"host_band_gap_eV": 2.73, "stable_charges": [2, 1, 0], "further_charges_may_be_stable": true, "transition_levels": [{"charges": "+2/+1", "above_valence_band_eV": 0.47, "below_conduction_band_eV": 2.26}, {"charges": "+1/0", "above_valence_band_eV": null, "below_conduction_band_eV": null}]}, "ground_state": {"method": "r²SCAN+rVV10", "program": "our DFT code", "energy_above_hull_meV_per_atom": 0, "magnetic_order": "none"}, "notes_on_the_results": {"notes": ["Charges from +3 to −1 were calculated, in a supercell of 56 atoms whose images lie 11.4 Å apart. There, at one k-point, VASP relaxed eleven defect structures with PBEsol, and then, with r²SCAN+rVV10, the best at each charge that the defect held. A relaxation stops, often at its first step in the second functional, once it is predicted to gain under 4 meV more in the first or 8 meV in the second, and that gain is counted. One that runs out of steps may have up to 50 meV left. The size correction (after Kumagai and Oba) uses a static permittivity of 9.4.", "VASP then ran HSE06 on four of the defect's structures and on the perfect cell, with the atoms held. Those are the states that were stable in r²SCAN or might become so, and the hybrid hasn't tested any other charge. The valence-band top is the perfect cell's highest level, moved by r²SCAN's step from its k-point to the true top, and the gap of 2.7 eV is HSE06's by our DFT code.", "A carrier that is widely spread in r²SCAN isn't shown to be localised in the hybrid. In so small a cell its exchange with itself and the size correction then make its level too deep, so that isn't settled.", "As the Fermi level rises through the gap, the defect's charge goes from +2 to +1, then 0. (+2/+1) lies 0.47 eV above the valence-band top and 2.26 eV below the conduction-band bottom. (+1/0) isn't settled, and came out 2.51 eV above the valence-band top and 0.22 eV below the conduction-band bottom. No negative state was found to be stable in the gap (though the crossing (0/−1) lies only 0.45 eV inside the conduction band).", "Counting from the valence-band top, the study from r²SCAN+rVV10's energies, in the same gap, has (+2/+1) at 0.49 eV; (+1/0) not settled.", "At a charge of +2, with one unpaired electron and 62% of the atoms' spin on six Ca, its 6 nearest Ca (at first 2.86 Å away) move about 0.1 Å outwards. At a charge of +1, its 6 nearest Ca (at first 2.86 Å away) move by under 0.05 Å on average. At a charge of 0, with one unpaired electron and 71% of the atoms' spin on six Ca, its 6 nearest Ca (at first 2.86 Å away) move by under 0.05 Å on average.", "At a charge of 0 the structure wasn't relaxed in the hybrid, and may spread the electron too far in so polar a crystal, so its level may be deeper.", "The study in r²SCAN has these doubts, which the hybrid hasn't tested. With the Fermi level at the valence-band top, Cl on As's site and a distant vacancy of Cl together cost 1.6 eV less, so there this vacancy may turn into such a pair.", "HSE06 often makes so wide a gap too narrow, by a few tenths of an eV or, in the widest, by over 2 eV, so levels may lie further from one edge or both than is given, and one just inside the true gap may be missed."]}, "run_times": {"this_property": ["Our DFT code, r²SCAN single point, 2 runs (7 atoms): 3 s (54 k-points) and 5 s (256 k-points) on 4 vCPUs (Intel Xeon).", "Our DFT code, r²SCAN single point with band energies, 3 runs (7 atoms): from 3 s (54 k-points, bands at 3 k-points) to 6 s (54 k-points, bands at 36 k-points) on 4 vCPUs (Intel Xeon), summing to 13 s.", "Our DFT code, HSE06 single point (7 atoms, 54 k-points): 40 s on 16 vCPUs (Intel Xeon).", "Our DFT code, r²SCAN DFPT Γ-point phonons, permittivity and Born charges with their ground state (7 atoms, 5×5×5 k-mesh, 6×6×6 k-mesh for the field's response in a reduced basis): 52 s on 16 vCPUs (Intel Xeon).", "pydefect, finite-size charge corrections, 19 runs: 2 to 4 s each on 4 vCPUs (AMD EPYC), summing to 46 s.", "Its runs, timed or not, include those on the perfect crystal, and the semilocal search for the defect's structures."]}}